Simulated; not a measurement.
{"property": "adsorption energy", "adsorbate": "CH2F2", "adsorbate_name": "difluoromethane", "adsorbate_formula": "CH2F2", "surface": "bare W(110)", "series": ["Adsorption of the fluoromethanes on bare W(110), changing the number of F", "Adsorption of compounds of C on bare W(110), changing the ligands", "Adsorption of CH2F2 on the close-packed faces of bare metals, changing the metal", "Adsorption of CH2F2 on the metals, nitrides and oxides that meet in selective deposition, changing the surface"], "definition": "The energy of the slab with one adsorbate, less those of the relaxed clean slab and the free adsorbate, so that a negative one means binding. It has no zero-point, thermal or spin–orbit term.", "method": "Plane-wave PAW DFT, with a dipole correction and Gaussian smearing of 0.2 eV, extrapolated to none. r²SCAN+rVV10 relaxed the slabs at a cutoff of 570 eV with a Γ-centred 3×3 mesh. rev-vdW-DF2 and vdW-DF2 each relaxed the lowest structure and its references again, with no search of its own (so a looser form may be lower in it) and with the slab scaled to its own lattice, at 510 eV (570 for vdW-DF2). The free adsorbate is in a box, at Γ with 0.01 eV of smearing. The DFT code's cutoffs are the middle of a smooth edge, and its single points have its search for lower electronic states. The slab's runs have no spin.", "slab": "The slab was cut from the bulk crystal, with 4 atomic layers. The lowest 2 are held at the bulk's places. Its cell has 64 W, and one adsorbate on one side, which is 0.88 per nm².", "search": "The learned potential PET-MAD with D3 and another learned potential proposed poses from 208 starts and 48 further moves. DFT took a few steps in 10 trials, and went on to relax 4. The search was for the whole molecule, and didn't look for its reactions, whose products may lie much lower. Starts were put in contact, so a barrier may lie between the gas and a structure here.", "known_errors": "Against 16 measured energies of NH₃ and small organic molecules on Cu, Ag, Au and Pt, r²SCAN+rVV10 failed our check. It missed them by 0.22 eV on average (31% of their mean), always binding too strongly, and changes between like cases by 0.22 eV (42%). The other methods' errors in the energies were 11% in rev-vdW-DF2, 34% in vdW-DF2 and 55% in RPBE (4 cases). None of those adsorbates had F. Against the RPA on its own structures, on Cu, Ru, Mo and TiN, r²SCAN+rVV10 bound molecules more strongly by 0.42 eV on average (44%, in 38 cases), and atoms and radicals by 0.45 eV (12%, in 17). rev-vdW-DF2 did so by 21% and 13%. In 70 random cases, two searches that were at least as thorough as this one differed by over 0.05 eV in five (by up to 1.2 eV, or about 50%), and in a sixth only one of them found a minimum with the molecule whole. So a lower structure is missed in a few per cent or more. In 25 cases, 1.3 to 2 times the area moved the energy by 0.02 eV on average (1%), and 0.19 at most. On ten metallic faces two more held layers moved CO's and O's energies by 0.06 eV on average (2%), and by 0.13 at most.", "adsorption_energy_eV": {"r²SCAN+rVV10": -0.36, "rev-vdW-DF2": -0.22, "vdW-DF2": -0.21}, "agreement": "The 3 functionals agree on the sign. They span 0.15 eV, or 42% of r²SCAN+rVV10's value.", "in_r²SCAN+rVV10": {"geometry": {"about": "A bond here is a distance within 0.4 Å of the sum of two covalent radii, or 0.3 Å with H.", "binding": "1 of its F is bonded to 1 W of the surface.", "bonds_to_the_surface": {"adsorbate F (which had bonds to 1 C) to surface W": {"ang": [2.54], "bond_index_ICOBI": [0.1]}}, "height_of_its_lowest_F_over_the_outermost_W_ang": 2.58, "its_most_changed_bonds_free_and_adsorbed_ang": {"C–F": [[1.359, 1.389], [1.36, 1.355]], "C–H": [[1.092, 1.089], [1.092, 1.092]]}, "largest_move_in_the_slab_but_for_H_ang": {"W": 0.04}, "shortest_distance_to_its_periodic_images_ang": 8.8}, "parts_of_the_energy_eV": {"straining_the_slab": 0.02, "straining_the_adsorbate": 0.02, "joining_the_two_in_those_shapes": -0.4}, "rVV10's_term_within_the_whole_eV": -0.22, "bader_charges_e": {"net_on_the_adsorbate's_atoms": -0.06, "at_its_closest_bonds_before_and_after": {"adsorbate F (which had bonds to 1 C)": [-0.67, -0.7], "surface W": [-0.06, 0.08]}}, "dipole_of_the_free_adsorbate_debye": 1.88, "work_function_clean_and_covered_eV": [4.99, 4.25], "d_band_centre_of_the_clean_site_from_the_fermi_level_eV": {"W": 0.0}, "vibrations": {"about": "Harmonic and unscaled. The slab is fixed. Modes against the surface are rough, and those under 100 cm⁻¹ aren't listed.", "free_per_cm": [3103, 3029, 1525, 1446, 1267, 1182, 1109, 1067, 528], "adsorbed_per_cm": [3134, 3035, 1493, 1429, 1258, 1160, 1095, 965, 516, 181, 113], "change_of_zero_point_energy_on_adsorption_eV": 0.02}, "structure": {"about": "In Å, from the slab's nearest atom, with z along the outward normal.", "cell_ang": [[10.951, 0.0, 0.0], [-3.65, 10.325, 0.0], [0.0, 0.0, 24.0]], "adsorbate": ["C 1.04 0.61 3.28", "H 0.81 0.46 4.33", "H 1.05 1.65 2.94", "F 0.08 -0.06 2.54", "F 2.24 0.04 3.00"], "nearest_atoms_of_the_slab": ["W 0.00 0.00 0.00", "W 2.75 0.00 -0.04", "W 1.83 2.59 -0.05", "W -0.91 2.59 -0.05", "W 0.91 -2.60 -0.05", "W -2.74 -0.01 -0.05", "W -1.83 -2.59 -0.04", "W 3.65 -2.59 -0.04", "W 5.48 0.00 -0.04", "W 4.57 2.58 -0.04"]}}, "as_the_other_functionals_relaxed_it": {"rev-vdW-DF2": {"lattice_longer_by_percent": 0.3, "binding": "Its F is near enough to the surface's W for a long or partial bond.", "distance_from_its_F_to_W_ang": 2.68}, "vdW-DF2": {"lattice_longer_by_percent": 2.7, "binding": "No atom of it is within bonding distance of the surface, and it has no ordinary hydrogen bond.", "distance_from_its_F_to_W_ang": 3.2}}, "orbital_levels_from_the_vacuum_eV": {"about": "An empty level within 1.2 eV of the vacuum is left out.", "r²SCAN+rVV10": {"free_adsorbate": {"highest_filled": -8.54}}}, "runs_below": "They are those on the slab with its adsorbate, and any that ran out of memory. The references' had like inputs, and are left out with their warnings. The first steps were stopped after six on purpose, which the DFT code can call a failure.", "run_times": ["relaxations with a learned potential, and not DFT (69 atoms): 19 s on one shared H100.", "search for poses with the learned potential PET-MAD-S 1.6.0 and D3 (69 atoms): 596 s on 16 vCPUs (Intel Xeon).", "r²SCAN+rVV10 first steps from several poses in the DFT code, 3 runs (69 atoms): 679 to 2,690 s each on 8 vCPUs (AMD EPYC, Intel Xeon).", "r²SCAN+rVV10 relaxation, 3 runs (69 atoms): 241 to 1,364 s each on 8 vCPUs (AMD EPYC, Intel Xeon).", "r²SCAN+rVV10 forces at displaced structures, for vibrations, in the DFT code (69 atoms): 4,681 s on 8 vCPUs (Intel Xeon).", "run in the DFT code that needed more memory: 344 s on 8 vCPUs (AMD EPYC).", "r²SCAN+rVV10 single point (69 atoms): 677 s on 16 vCPUs (Intel Xeon).", "r²SCAN+rVV10 single point, 2 runs (69 atoms): 315 to 316 s each on 8 vCPUs (AMD EPYC).", "rev-vdW-DF2 relaxation (69 atoms): 444 s on 8 vCPUs (AMD EPYC).", "rev-vdW-DF2 single point (69 atoms): 86 s on 8 vCPUs (AMD EPYC).", "vdW-DF2 relaxation (69 atoms): 549 s on 8 vCPUs (AMD EPYC).", "vdW-DF2 single point (69 atoms): 102 s on 8 vCPUs (AMD EPYC)."]}